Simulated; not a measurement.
{"material": "amorphous SiO₂/largely crystalline HfO₂ with an oxide layer of Mo, at 10.9×10¹⁴ cations/cm²", "family": "thinner and thicker dipole layers between amorphous silica and largely crystalline hafnia", "design": {"dopant": "Mo", "codopant": null, "share": 50, "cations": 12}, "added_cations_1e14_per_cm2": {"Mo": 10.88}, "method": "Learned potentials made this structure. NEP89 quenched the two films, and PET-MAD relaxed them, and then, with every mass set to 25 u, melted the middle of the stack at 5000 K, held it at 3200 K for 4.5 ps, cooled it to 1400 K in 9 ps and then to 100 K, and relaxed it. r²SCAN at 500 eV (PAW, Γ point, dipole correction) then relaxed it for up to 12 steps, towards 0.12 eV/Å. Atoms tagged 0 stayed where the potentials put them, and those tagged 2 moved as one body. The undoped stacks' and crystalline oxides' values were calculated beforehand in the DFT code, with the same PAW files. A threshold shift is the vacuum step of a blank, which is the same stack with a layer of HfO₂, less this stack's. The blank's layer has as many cations as this one. What HSE06 adds to the blank is taken from a blank with eight. No cell was tested for whether bonds still join the silica to the hafnia.", "check_against_measurements": "At this dose the method failed its check. With La, Al and Y, mean shifts from the blank were 0.37 V off, where predicting no shift gives 0.29, though the three came out in the measured order. From the stack with no layer, which wasn't the check's zero, they were 0.20 V off. The measured values were interpolated or scaled from other doses, and the other elements and quantities are unchecked at this one. No measured shift was compared for Mo.", "limits": "There is no silicon channel, gate metal or fixed charge, and the layer was put at the interface by hand. The potentials have no explicit long-range electrostatics. PET-MAD's energies favour large dipoles more than r²SCAN's do, so it probably exaggerates differences between layers. The slab's free faces can set its gap. The melt's height is fixed by an assumed volume for each oxide, which the added thickness mostly repeats.", "note": "This is one small glass. Its step scatters from glass to glass by 0.6 to 1.2 V, depending on the layer, so only the mean of many is a prediction. A state's shares are as the DFT code divides it among the atoms, and another division would give other shares.", "zero_of_the_shifts": "The blank only adds HfO₂ to HfO₂, which should shift nothing, yet its vacuum step lies 0.41 ± 0.05 V from that of the stack with no layer, for an unknown cause. So the zero of these shifts is unsure by about that much, and those from the blank were mostly more negative than the measured ones.", "threshold_shift_of_all_cells_V": {"mean": -0.455, "standard_error": 0.092, "cells": 126, "mean_from_the_stack_with_no_layer": -0.041}, "r2SCAN": {"vacuum_step_hafnia_less_silica_eV": -1.517, "slab_gap_eV": 1.941, "highest_filled_state_shares": {"O": 0.95, "Si": 0.0, "Hf": 0.05, "Mo": 0.0}, "lowest_empty_state_shares": {"O": 0.35, "Si": 0.0, "Hf": 0.02, "Mo": 0.63}, "threshold_shift_V": -0.427, "largest_force_left_eV_per_angstrom": 0.301, "dopants": {"Mo": {"effective_coordination_number": 3.98, "oxygen_bond_angstrom": 1.796, "share_of_its_oxygens_on_Si": 0.05, "share_of_its_oxygens_on_Hf": 0.31}}, "Si_O_Si_bridges": 47, "oxygens_on_one_Si": 2, "O_O_bonds": 0}, "structure_from_the_learned_potentials": {"cell_angstrom": [10.5, 10.5, 33.0], "elements": "O O O O O Si Si O O O O O O O Si O O Si O O O Si Si Si Si O O Si O O O Si O Si O O O O O O O Si O O O Si O Si O O Si Si O O Si O Si O O Si Si O O O Si O Si O O Si O Si Hf Hf Hf Hf Hf O O O O Hf O O Hf O Hf Hf Hf O O O O Hf O Hf O O O O O O O O O O O O O O O Hf Hf O Hf O Hf O O O Hf O Hf O O O O Hf O Hf O Hf Hf Hf O O O O O O O O O Hf O O O O O O Mo O O O O O O O Mo Mo O O Mo O O O O O Mo O Mo Mo O O O O O O O O O O Mo Mo O Mo O O Mo Mo O O", "tags": "111011110011111000011110100010110000011011011000010000010010110001100001212121212122212122111222111222212211211212212212111122111111212212212211111111111111111111111111111111111111111111111111", "positions_angstrom": [[3.061, 8.656, 12.661], [2.348, 7.55, 10.393], [2.091, 4.619, 10.108], [6.349, 4.383, 5.8], [6.934, 9.098, 9.135], [3.162, 7.286, 11.776], [1.894, 4.546, 11.726], [4.73, 7.138, 11.466], [3.03, 7.819, 6.153], [0.044, 4.913, 8.531], [10.481, 0.435, 9.766], [8.13, 3.524, 12.16], [8.111, 0.303, 10.794], [6.539, 5.354, 11.66], [2.719, 10.154, 12.093], [4.617, 9.996, 6.321], [5.6, 1.878, 5.807], [1.66, 4.864, 8.587], [2.139, 3.711, 7.555], [2.495, 5.929, 12.372], [7.21, 8.097, 11.481], [6.667, 3.741, 11.521], [2.466, 8.858, 9.45], [7.954, 4.515, 6.065], [6.242, 6.807, 11.057], [3.749, 8.804, 8.502], [10.024, 2.492, 7.486], [2.183, 3.877, 5.934], [6.524, 3.136, 9.991], [4.959, 3.397, 7.88], [9.939, 5.037, 17.945], [9.668, 3.27, 12.606], [3.728, 3.622, 5.504], [8.817, 10.15, 6.201], [9.662, 0.844, 5.469], [1.021, 2.878, 5.339], [1.15, 9.013, 8.499], [5.433, 3.002, 12.302], [6.402, 6.578, 9.449], [2.187, 6.271, 7.992], [0.329, 4.343, 12.153], [4.046, 2.324, 11.776], [5.723, 0.973, 8.279], [9.354, 8.61, 10.014], [2.625, 10.098, 10.476], [6.803, 7.678, 8.352], [1.872, 5.429, 5.526], [10.202, 9.527, 8.983], [5.679, 7.827, 7.183], [3.743, 0.859, 12.436], [5.149, 3.364, 6.252], [10.038, 2.383, 5.858], [9.385, 9.998, 7.702], [8.171, 4.303, 7.68], [5.798, 0.552, 6.697], [4.169, 2.145, 10.151], [9.48, 3.697, 8.428], [8.848, 3.365, 5.319], [10.038, 1.852, 11.912], [4.233, 8.568, 6.988], [7.879, 9.203, 10.455], [9.159, 2.791, 9.747], [7.244, 10.468, 6.318], [8.555, 5.945, 5.548], [9.135, 7.288, 6.268], [2.794, 3.28, 12.183], [5.375, 2.384, 9.085], [8.223, 7.359, 7.626], [0.26, 7.228, 6.445], [1.817, 6.752, 6.481], [8.934, 8.699, 5.466], [9.401, 1.349, 10.524], [0.945, 1.366, 27.245], [5.133, 5.021, 23.561], [3.54, 3.116, 26.16], [10.395, 8.487, 23.541], [8.788, 6.616, 26.137], [3.874, 3.214, 24.012], [2.423, 4.865, 25.865], [6.359, 6.81, 23.757], [7.668, 4.867, 25.852], [2.689, 3.064, 22.318], [4.91, 3.12, 27.634], [7.352, 10.11, 27.67], [6.204, 1.365, 27.256], [9.08, 10.049, 24.063], [3.54, 6.618, 26.158], [7.246, 3.512, 21.57], [8.786, 10.116, 26.136], [2.097, 3.114, 27.681], [3.978, 1.357, 22.212], [9.069, 7.658, 16.383], [8.022, 9.26, 18.76], [6.205, 4.866, 27.254], [10.155, 3.116, 27.612], [0.949, 4.864, 27.247], [9.598, 1.319, 21.577], [0.503, 6.405, 20.93], [1.373, 2.153, 23.37], [4.95, 1.372, 25.675], [4.95, 8.366, 25.673], [7.354, 6.616, 27.668], [2.095, 6.616, 27.674], [6.362, 8.207, 21.384], [7.669, 8.366, 25.849], [10.197, 1.37, 25.655], [6.408, 3.271, 23.487], [9.276, 3.096, 24.011], [10.198, 8.37, 25.657], [8.797, 4.892, 22.114], [0.522, 3.118, 20.197], [6.206, 8.364, 27.252], [7.765, 6.678, 22.277], [7.353, 3.117, 27.67], [0.949, 8.367, 27.245], [3.742, 6.584, 24.006], [3.538, 10.119, 26.157], [4.909, 10.119, 27.629], [6.363, 5.278, 21.847], [2.094, 10.117, 27.678], [2.676, 9.972, 22.186], [8.977, 6.665, 23.972], [5.476, 1.427, 23.575], [1.738, 0.855, 20.98], [10.156, 6.617, 27.611], [4.909, 6.618, 27.633], [3.672, 9.916, 23.967], [5.17, 8.455, 23.602], [3.826, 8.09, 21.929], [2.285, 6.424, 22.157], [3.824, 4.88, 22.032], [10.198, 4.927, 23.558], [8.786, 3.117, 26.137], [10.163, 1.252, 23.561], [2.422, 1.368, 25.862], [10.197, 4.864, 25.659], [0.969, 6.731, 23.687], [2.424, 8.37, 25.864], [4.948, 4.871, 25.674], [1.059, 10.121, 23.475], [10.153, 10.122, 27.611], [7.668, 1.366, 25.859], [4.092, 4.555, 17.996], [4.973, 1.551, 20.296], [9.152, 8.226, 21.846], [5.685, 3.558, 20.181], [0.135, 7.458, 18.515], [1.603, 9.151, 17.18], [6.199, 1.017, 18.75], [9.698, 3.081, 14.213], [0.465, 10.412, 14.379], [4.308, 10.064, 20.525], [3.56, 0.306, 17.397], [1.334, 8.415, 21.719], [7.981, 5.601, 14.614], [3.327, 2.901, 20.206], [5.018, 6.475, 19.873], [2.623, 5.622, 20.036], [8.568, 2.058, 15.366], [0.436, 7.785, 16.732], [0.376, 8.731, 14.915], [0.056, 9.619, 19.922], [7.806, 0.353, 18.221], [2.218, 0.353, 15.054], [6.48, 1.565, 21.61], [1.271, 6.442, 16.227], [0.157, 1.092, 15.939], [6.355, 7.656, 15.404], [1.958, 1.248, 16.742], [1.166, 1.273, 18.365], [8.487, 5.213, 18.75], [4.029, 4.637, 19.667], [3.861, 7.933, 16.373], [5.365, 8.827, 18.515], [2.446, 2.815, 16.46], [7.183, 5.669, 17.498], [7.075, 2.19, 14.622], [9.297, 0.364, 14.08], [1.355, 4.584, 22.519], [3.067, 8.131, 19.199], [8.447, 3.046, 16.758], [8.548, 6.626, 19.927], [3.536, 8.95, 17.662], [7.602, 6.636, 15.888], [8.025, 0.362, 16.451], [10.291, 7.934, 20.324], [9.131, 1.282, 18.962], [6.234, 10.106, 23.623], [0.244, 1.459, 20.133], [4.999, 8.236, 20.196], [8.23, 3.763, 19.711], [1.211, 10.439, 12.688]]}, "structure_after_r2SCAN": {"cell_angstrom": [10.5, 10.5, 33.0], "elements": "O O O O O Si Si O O O O O O O Si O O Si O O O Si Si Si Si O O Si O O O Si O Si O O O O O O O Si O O O Si O Si O O Si Si O O Si O Si O O Si Si O O O Si O Si O O Si O Si Hf Hf Hf Hf Hf O O O O Hf O O Hf O Hf Hf Hf O O O O Hf O Hf O O O O O O O O O O O O O O O Hf Hf O Hf O Hf O O O Hf O Hf O O O O Hf O Hf O Hf Hf Hf O O O O O O O O O Hf O O O O O O Mo O O O O O O O Mo Mo O O Mo O O O O O Mo O Mo Mo O O O O O O O O O O Mo Mo O Mo O O Mo Mo O O", "tags": "111011110011111000011110100010110000011011011000010000010010110001100001212121212122212122111222111222212211211212212212111122111111212212212211111111111111111111111111111111111111111111111111", "positions_angstrom": [[3.135, 8.629, 12.641], [2.373, 7.54, 10.388], [2.09, 4.597, 10.109], [6.349, 4.383, 5.8], [6.932, 9.097, 9.134], [3.183, 7.243, 11.763], [1.91, 4.505, 11.726], [4.744, 7.032, 11.465], [3.03, 7.819, 6.153], [0.044, 4.913, 8.531], [10.488, 0.432, 9.767], [8.161, 3.46, 12.216], [8.11, 0.294, 10.79], [6.654, 5.336, 11.634], [2.812, 10.141, 12.111], [4.617, 9.996, 6.321], [5.6, 1.878, 5.807], [1.66, 4.864, 8.587], [2.139, 3.711, 7.555], [2.483, 5.904, 12.365], [7.203, 8.086, 11.469], [6.725, 3.72, 11.524], [2.464, 8.856, 9.453], [7.954, 4.515, 6.065], [6.269, 6.776, 11.047], [3.749, 8.804, 8.502], [10.024, 2.492, 7.486], [2.183, 3.877, 5.934], [6.564, 3.111, 9.993], [4.959, 3.397, 7.88], [10.256, 4.956, 18.324], [9.704, 3.194, 12.647], [3.728, 3.622, 5.504], [8.817, 10.15, 6.201], [9.662, 0.844, 5.469], [1.021, 2.878, 5.339], [1.15, 9.013, 8.499], [5.477, 3.01, 12.307], [6.399, 6.57, 9.437], [2.187, 6.271, 7.992], [0.358, 4.265, 12.176], [4.102, 2.319, 11.773], [5.723, 0.973, 8.279], [9.354, 8.607, 10.012], [2.589, 10.086, 10.509], [6.803, 7.678, 8.352], [1.872, 5.429, 5.526], [10.202, 9.527, 8.983], [5.679, 7.827, 7.183], [3.879, 0.825, 12.401], [5.149, 3.364, 6.252], [10.038, 2.383, 5.858], [9.385, 9.998, 7.702], [8.171, 4.303, 7.68], [5.798, 0.552, 6.697], [4.194, 2.161, 10.148], [9.48, 3.697, 8.428], [8.848, 3.365, 5.319], [10.03, 1.768, 11.949], [4.233, 8.568, 6.988], [7.878, 9.196, 10.451], [9.192, 2.796, 9.768], [7.244, 10.468, 6.318], [8.555, 5.945, 5.548], [9.135, 7.288, 6.268], [2.829, 3.245, 12.182], [5.397, 2.387, 9.08], [8.223, 7.359, 7.626], [0.26, 7.228, 6.445], [1.817, 6.752, 6.481], [8.934, 8.699, 5.466], [9.405, 1.338, 10.528], [1.168, 1.168, 27.482], [5.464, 4.82, 23.813], [3.762, 2.919, 26.397], [10.755, 8.354, 23.824], [9.01, 6.418, 26.373], [4.065, 3.007, 24.291], [2.646, 4.667, 26.101], [6.617, 6.631, 23.984], [7.891, 4.669, 26.089], [2.887, 2.918, 22.629], [5.133, 2.923, 27.87], [7.575, 9.913, 27.907], [6.427, 1.167, 27.493], [9.372, 9.901, 24.272], [3.763, 6.42, 26.394], [7.716, 3.21, 21.978], [9.008, 9.918, 26.372], [2.319, 2.916, 27.918], [4.221, 1.219, 22.503], [9.374, 7.536, 16.288], [8.334, 9.178, 19.046], [6.428, 4.668, 27.49], [10.377, 2.918, 27.848], [1.172, 4.666, 27.483], [9.699, 1.572, 21.823], [1.029, 6.507, 20.803], [1.291, 2.648, 23.854], [5.172, 1.175, 25.911], [5.173, 8.169, 25.91], [7.576, 6.419, 27.904], [2.318, 6.419, 27.91], [6.712, 8.146, 21.666], [7.892, 8.168, 26.086], [10.42, 1.172, 25.892], [6.62, 3.058, 23.784], [9.267, 2.874, 24.248], [10.42, 8.172, 25.894], [9.267, 4.69, 22.35], [0.697, 3.151, 20.233], [6.429, 8.166, 27.488], [8.158, 6.448, 22.583], [7.576, 2.92, 27.906], [1.171, 8.169, 27.481], [3.988, 6.403, 24.206], [3.761, 9.922, 26.393], [5.132, 9.922, 27.865], [6.813, 5.012, 22.196], [2.317, 9.919, 27.914], [2.934, 9.872, 22.403], [9.268, 6.446, 24.246], [5.724, 1.225, 23.857], [1.872, 1.104, 21.588], [10.378, 6.42, 27.848], [5.132, 6.42, 27.87], [3.876, 9.684, 24.155], [5.441, 8.25, 23.852], [4.173, 7.894, 22.11], [2.632, 6.286, 22.404], [4.161, 4.617, 22.304], [10.655, 4.554, 23.778], [9.009, 2.919, 26.374], [10.362, 1.159, 23.796], [2.644, 1.171, 26.098], [10.42, 4.667, 25.896], [1.219, 6.446, 23.869], [2.647, 8.172, 26.1], [5.17, 4.673, 25.91], [1.316, 10.168, 23.711], [10.376, 9.924, 27.847], [7.891, 1.168, 26.095], [4.701, 4.362, 18.335], [5.305, 1.373, 20.625], [9.524, 8.07, 22.152], [6.038, 3.309, 20.623], [0.011, 7.618, 18.664], [1.867, 9.079, 17.425], [6.509, 0.89, 19.036], [9.776, 3.01, 14.259], [0.849, 10.389, 14.648], [4.496, 9.929, 20.769], [3.847, 0.18, 17.656], [1.666, 8.269, 22.208], [7.969, 5.416, 14.834], [3.63, 2.71, 20.435], [5.446, 6.339, 20.193], [3.106, 5.49, 20.272], [8.768, 1.957, 15.492], [0.676, 7.789, 16.951], [0.78, 8.686, 15.089], [0.538, 9.595, 20.364], [8.106, 0.26, 18.468], [2.539, 0.308, 15.334], [6.792, 1.29, 21.965], [1.547, 6.411, 16.648], [0.511, 1.021, 16.269], [6.555, 7.564, 15.712], [2.244, 1.122, 17.122], [1.493, 1.072, 18.793], [8.792, 5.17, 19.094], [4.431, 4.388, 19.994], [4.078, 7.809, 16.646], [5.685, 8.685, 18.785], [2.726, 2.701, 16.922], [7.559, 5.669, 17.795], [7.226, 2.053, 14.853], [9.636, 0.337, 14.44], [1.652, 4.516, 22.375], [3.33, 7.98, 19.403], [8.766, 2.912, 16.908], [8.831, 6.542, 20.338], [3.93, 8.82, 17.968], [7.828, 6.534, 16.096], [8.268, 0.269, 16.704], [10.553, 7.912, 20.556], [9.434, 1.2, 19.216], [6.47, 9.906, 23.978], [0.474, 1.512, 20.408], [5.358, 8.06, 20.512], [8.442, 3.706, 19.984], [1.421, 10.529, 12.899]]}, "run_times": ["melt and quench of 2 cells with the learned potential PET-MAD, 64 runs (192 atoms): 2,609 to 7,186 s each on 4 vCPUs (AMD EPYC, Intel Xeon).", "r²SCAN relaxation, 127 runs (192 atoms): 134 to 1,825 s each on 16 vCPUs (AMD EPYC, Intel Xeon).", "HSE06 single point, 4 runs (192 atoms): 673 to 874 s each on 16 vCPUs (AMD EPYC)."]}